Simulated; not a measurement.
{"formula": "SnGe3Te4", "space_group": "R3m", "property": "lattice thermal conductivity", "of": {"temperature_K": 600}, "method": {"name": "the phonons' Boltzmann equation with three-phonon, four-phonon and isotope scattering but none by electrons, and wave-like tunnelling between branches, on forces from r²SCAN+rVV10", "program": "The DFT code, phono3py 4.13 and FourPhonon 1.3, with our own scripts for the force constants", "known_error": "In our tests near 300 K, some in PBEsol, crystals that were too anharmonic for this method or had imaginary modes came out at 0.3 to 4 times the measured value."}, "notes": ["The conductivity is the ordered model's. Scattering by disorder is left out, so the disordered alloy's may be several times lower, above all where it mixes unlike masses.", "As calculated, the crystal has no gap, or one of under 0.1 eV. Heat that electrons carry, which is most of a good metal's, is left out, and so is their scattering of phonons.", "Wavevectors q are in the reciprocal axes of the conventional cell.", "The values leave out spin–orbit coupling.", "The remaining notes are on the crystal's structure and ground state.", "The ground state's two gaps alone don't show whether spin–orbit coupling has inverted the bands."], "caution": "Some of these results are doubtful; see the notes after them.", "structure": {"cell": {"a": 8.494, "c": 11.069}, "sites": [["Sn", "3a", 0, 0, 0], ["Ge", "9b", 0.1666, 0.8334, 0.315], ["Te", "3a", 0, 0, 0.5189], ["Te", "9b", 0.1694, 0.8306, 0.8517]], "relaxed_in": "r²SCAN+rVV10", "starting_structure": "an ordered model of a disordered alloy, made by putting other elements into a structure from the Materials Project or the Crystallography Open Database and relaxing it with the learned potential PET-OMat"}, "values": {"conductivity_W_per_m_K": null}, "ground_state": {"method": "r²SCAN+rVV10", "program": "dft", "energy_above_hull_meV_per_atom": 38, "magnetic_order": "none"}, "notes_on_the_results": {"notes": ["The conductivity isn't settled, since in displacements as large as thermal motion's at 600 K the cubic forces are 35.6% of the harmonic ones, and we trust force constants of the lattice at rest only up to 30%. Its phonons' widths are on average 5.2% of their frequencies. The fitted force constants give no imaginary phonon.", "The solution itself came to 1.15 W/(m K), as a mean over directions. That and the figures below may be far off, and count as no values. In our tests, crystals that were too anharmonic mostly came out at 0.4 to 0.9 times their measured conductivities, but CuI at 4 times. The force constants were fitted to the forces in 170 randomly displaced supercells, without the long-range forces of Born charges, which couldn't be calculated.", "By direction, the solution came to 1.25 W/(m K) in the plane of a and b, and 0.96 along c.", "The heat capacity is 1.43 MJ/(m³ K). In displacements as large as classical thermal motion's, the cubic forces are 36% of the harmonic ones. The strongest bonds set that figure, which says little of a loosely held atom. Over all the modes, most of which carry little heat, the phonons' widths are on average 5.2% of their frequencies, and would be 3.2% without four-phonon scattering. Four-phonon collisions make 24% of the scattering of those that carry the heat.", "Half of the heat is carried by phonons below 46 cm⁻¹, and nine tenths below 116, in a spectrum that reaches 175. Half is carried by free paths of over 4.8 nm, in modes that hold 4.5% of the heat capacity. Half is carried by phonons that are faster than 1.5 km/s, and half by those that live longer than 3.4 ps. These medians follow whichever modes still carry the heat, so more scattering can raise them.", "By frequency, in steps of 20 cm⁻¹ from zero, the shares of the heat are 12, 30, 25, 14, 7, 3 and 4%, with 5% above 140. By branch, counted from the lowest at each wavevector, the first 6 carry 21, 18, 17, 5, 3 and 2%, and the other 18 together 33%.", "These are the 8 modes with the largest shares of the heat on this mesh of 1,701 wavevectors, each with its number of equivalent wavevectors, its frequency, speed and lifetime, and their joint share: branch 3 at q = (1/9, 0, 0), ×6, 19 cm⁻¹, 3.9 km/s, 12 ps, 2.3%; branch 2 at q = (1/9, 0, 0), ×6, 11 cm⁻¹, 2.4 km/s, 19 ps, 1.4%; branch 3 at q = (0, 1/9, 1/7), ×6, 21 cm⁻¹, 3.1 km/s, 12 ps, 1.2%; branch 3 at q = (1/9, 1/9, 1/7), ×12, 35 cm⁻¹, 3.4 km/s, 6.1 ps, 1.2%; branch 3 at q = (1/9, 1/9, 0), ×6, 31 cm⁻¹, 3.4 km/s, 10 ps, 1.1%; branch 1 at q = (1/9, 0, 0), ×6, 11 cm⁻¹, 2.4 km/s, 16 ps, 1.1%; branch 1 at q = (0, 1/9, 1/7), ×6, 12 cm⁻¹, 2.5 km/s, 14 ps, 1.0%; branch 3 at q = (1/9, 0, 1/7), ×6, 26 cm⁻¹, 3.8 km/s, 6.2 ps, 1.0%. The modes nearest Γ also stand for the longer waves that the mesh misses, so their shares, and those of the lowest frequencies, depend on the mesh. The four-phonon rates are sampled at random, so the lifetime and share of a mode that is scattered mostly that way can be far off.", "It would be 33% higher without four-phonon scattering, 1% higher with one isotope of each element, and 2% lower by relaxation times, which treat every collision as resisting the flow. Tunnelling between modes gives 18% of it, or 0.21 W/(m K), which is left out of the shares of the heat above. Tunnelling isn't calculated again for any figure in grains, with one isotope or without four-phonon scattering. Our own correction for the longest sound waves, which phono3py's mesh samples poorly, gives 4% of the conductivity. In grains of 100 nm, whose walls scatter every phonon, it is 1.07 W/(m K), or 93% as much.", "At 600 K its phonons are strongly damped. Heat then also shifts their frequencies, which is left out, and can change the value by a third or more.", "Its harmonic spectrum, by frozen waves, isn't settled, since in the runs for the forces the crystal didn't keep the energy or the gap with which it relaxed. So its stability isn't known, and the same may have spoilt the numbers here.", "The remaining notes are on the crystal's structure and ground state.", "In r²SCAN+rVV10, a gap as narrow as this crystal's is often half the real one, or less."]}, "run_times": {"this_property": ["Drawing of randomly displaced supercells: 1 s on 4 vCPUs (Intel Xeon).", "r²SCAN+rVV10 single point, 174 runs: from 10 s (24 atoms, 24 k-points) to 64 s (40 atoms, 48 k-points) on 16 vCPUs, summing to 63 min.", "phono3py and FourPhonon, phonon Boltzmann transport with three-phonon scattering and randomly sampled four-phonon processes, after a fit of force constants to given forces (8 atoms, 1,701 three-phonon q-points): 2.8 min on 16 vCPUs (AMD EPYC).", "Together these used 18 vCPU-hours."]}}